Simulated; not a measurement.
{"formula": "VW14Mo", "space_group": "Cmmm", "property": "plasma frequency and Fermi velocity", "method": {"name": "r²SCAN", "program": "The DFT code and BoltzTraP2 26.3.1", "known_error": "In our tests on 28 metals, its plasma frequencies missed the measured ones by 13% in the median and were mostly too high, most of all in the magnets Fe and FeSn, at 1.7 and 2.6 times the measured."}, "notes": ["BoltzTraP2 interpolated the bands from 389 irreducible k-points. The sums over the Fermi surface are at 300 K, without spin–orbit coupling. The plasma frequency is Drude's, unscreened. All electrons are taken to have one mean free path λ, which isn't calculated. Correlations that make electrons heavier are left out."], "structure": {"cell": {"a": 6.313, "b": 8.933, "c": 8.922}, "sites": [["V", "2a", 0, 0, 0], ["W", "2c", 0.5, 0, 0.5], ["W", "2d", 0, 0, 0.5], ["W", "4e", 0.25, 0.25, 0], ["W", "4f", 0.25, 0.25, 0.5], ["W", "8n", 0, 0.2493, 0.2487], ["W", "8o", 0.2488, 0, 0.248], ["Mo", "2b", 0.5, 0, 0]], "relaxed_in": "r²SCAN", "starting_structure": "a calculated one from the Alexandria database"}, "values": {"plasma_frequency_eV": 6.79, "rms_fermi_velocity_1e5_m_per_s": 8.79, "resistivity_times_mean_free_path_1e-16_ohm_m2": 10.0, "lowest_plasma_frequency_eV": 6.75, "highest_plasma_frequency_eV": 6.87, "resistivity_times_mean_free_path_along_best_axis_1e-16_ohm_m2": 9.81, "resistivity_times_mean_free_path_along_worst_axis_1e-16_ohm_m2": 10.3}, "ground_state": {"method": "r²SCAN", "program": "dft", "energy_above_hull_meV_per_atom": 0, "magnetic_order": "none"}, "notes_on_the_results": {"notes": ["The plasma frequency is 6.87 eV along b, 6.75 along a and 6.75 along c, with a root mean square of 6.79. On their own k-mesh, these sums have 0.36 states per eV and atom at the Fermi level.", "The resistivity times λ is 9.81 × 10⁻¹⁶ Ω m² along b, 9.96 along a and 10.3 along c, with a harmonic mean of 10.0."]}, "run_times": {"this_property": ["r²SCAN single point with band energies, 5 runs (16 atoms, 245 k-points): from 18 s (bands at 389 k-points) to 44 s (bands at 320 k-points) on 16 vCPUs (AMD EPYC), summing to 2.5 min.", "BoltzTraP2, band interpolation and Boltzmann transport, 3 runs (16 atoms): from 13 s (15 bands, 64 irreducible k-points) to 35 s (17 bands, 154 irreducible k-points) on 4 vCPUs (AMD EPYC), summing to 66 s.", "Together these used 44 vCPU-minutes."]}}